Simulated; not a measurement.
{"formula": "Rb2CuCoF6", "space_group": "Cmmm", "property": "electric field gradients and quadrupole couplings", "method": {"name": "r²SCAN+U (U = 2.3 eV on Co)", "program": "dft", "known_error": "In our tests on 74 crystals, none a known magnet or with a U, 83 quadrupole couplings lay typically 10% from the measured ones, but small ones can be far off, and in four salts with nearly degenerate d orbitals Fe's Mössbauer splittings were mostly 1.6 to 3 times too large."}, "notes": ["The gradients are for atoms at rest. Vzz is the tensor's principal value of largest size. A coupling is the size of eQVzz/h, for the isotope's tabulated quadrupole moment Q (Stone, IAEA, INDC(NDS)-0833, 2021). A site's number counts its element's sites in the structure's order.", "The remaining notes are on the crystal's structure and ground state.", "r²SCAN+U can choose the wrong magnetic order, or give one to a crystal that really has none.", "With a U, an order of the d orbitals can distort a crystal far more than it really does."], "caution": "The crystal's structure or ground state is in some doubt; see the notes after the results.", "values": {"sites": {"Rb": {"Vzz_1e21_V_per_m2": 1.06, "asymmetry": 0.18, "isotope": "87Rb", "quadrupole_coupling_size_MHz": 3.43, "highest_NQR_line_MHz": 1.72}, "Cu": {"Vzz_1e21_V_per_m2": -20.5, "asymmetry": 0.71, "Vzz_axis": "along b", "isotope": "63Cu", "quadrupole_coupling_size_MHz": 109, "highest_NQR_line_MHz": 59.0}, "Co": {"Vzz_1e21_V_per_m2": 8.51, "asymmetry": 0.72, "isotope": "59Co", "quadrupole_coupling_size_MHz": 86.5, "highest_NQR_line_MHz": 17.5}, "F1": {"Vzz_1e21_V_per_m2": 9.81, "asymmetry": 0.16}, "F2": {"Vzz_1e21_V_per_m2": 13.7, "asymmetry": 0.09}, "F3": {"Vzz_1e21_V_per_m2": 13.2, "asymmetry": 0.05}, "F4": {"Vzz_1e21_V_per_m2": 8.27, "asymmetry": 0.14}}}, "structure": {"cell": {"a": 8.054, "b": 8.593, "c": 4.048}, "sites": [["Rb", "4e", 0.25, 0.25, 0], ["Cu", "2c", 0.5, 0, 0.5], ["Co", "2d", 0, 0, 0.5], ["F", "2a", 0, 0, 0], ["F", "2b", 0.5, 0, 0], ["F", "4h", 0.2647, 0, 0.5], ["F", "4j", 0, 0.2332, 0.5]], "relaxed_in": "r²SCAN+U (U = 2.3 eV on Co)", "starting_structure": "a calculated one, made by putting other elements into a structure from the Materials Project or the Crystallography Open Database and relaxing it with the learned potential PET-OMat"}, "ground_state": {"method": "r²SCAN+U", "program": "dft", "energy_above_hull_meV_per_atom": 15, "magnetic_order": "antiferromagnetic", "kind_of_order_is_decided_in_this_method": false}, "notes_on_the_results": {"notes": ["By Löwdin's projections, Cu's d orbitals hold 9.20 electrons, and dxy + dx²−y² − (dxz + dyz)/2 − dz² is −0.66, with z along the axis of Vzz. These counts move charge from anions to cations, so they compare only between sites with like neighbours, and to about 0.03 electron. A positive imbalance makes Vzz more positive, but uneven p orbitals, which aren't counted, often outweigh it.", "The gradients are those of the magnetic state, whose order, uneven filling of the orbitals or slight distortion can give a site a gradient or an asymmetry that the structure's symmetry forbids. Where it makes a site's atoms differ, the largest is given. Vzz runs from +1.01 to +1.06 at Rb. An NQR line leaves out the hyperfine field of that order, which would split it.", "The remaining notes are on the crystal's structure and ground state.", "The crystal's relaxation began in space group P4/mmm with 10 atoms in the primitive cell, and didn't keep that symmetry.", "The magnetic order is undecided, since the order that was lowest in rougher runs has no final run on this structure.", "The pattern of the opposed spins is in doubt, since the order that was lowest in rougher runs seems to lack a change of structure by which the ground state gained.", "The electrons with a U may settle in several states, and this is the lowest that a search found in this cell.", "The crystal has moments on Cu, which has no U, and in our tests on such compounds the gap in r²SCAN+U was typically a third of HSE06's."]}, "run_times": {"this_property": ["r²SCAN+U single point with electric field gradients (20 atoms, 180 k-points, spin-polarised): 54 s on 16 vCPUs (Intel Xeon).", "r²SCAN+U single point (20 atoms, 180 k-points, spin-polarised): 78 s on 16 vCPUs (Intel Xeon).", "Together these used 35 vCPU-minutes."]}}